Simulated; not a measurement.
{"formula": "BaBe2Si2O7", "space_group": "Pmn2_1", "property": "dielectric response", "method": {"name": "r²SCAN perturbation theory, at 0 K", "program": "dft", "known_error": "In our tests against measurements, in r²SCAN, electronic permittivities of main-group and closed-shell compounds were typically 4% too high (65 crystals), and static ones under 20 were 4% off (85, mostly measured at room temperature)."}, "notes": ["The indices and the reflectance, at normal incidence, hold well below the gap and above the vibrations, and the polarisability is by Clausius and Mossotti's relation. A single permittivity is a mean over directions, and the single index and the reflectance follow from the mean electronic permittivity. The principal indices are listed lowest first, and the birefringence is their spread.", "Tensors have x along a and y in the plane of a and b, and a Born tensor is that of the atom at its site's listed position, with a row for each direction of the field. An element's sites are numbered in the structure's order.", "The listed frequencies are harmonic, at Γ and transverse, with each degenerate set given once. Stability away from Γ wasn't calculated.", "The static permittivity is for a cell that keeps its shape, so it leaves out any part from a piezoelectric strain.", "The remaining notes are on the crystal's structure and ground state.", "The gap in r²SCAN is typically 20 to 30% too narrow, by our tests."], "structure": {"cell": {"a": 11.648, "b": 4.918, "c": 4.675}, "sites": [["Ba", "2a", 0, 0.2027, 0], ["Be", "4b", 0.2491, 0.8308, 0.007], ["Si", "4b", 0.1285, 0.675, 0.5209], ["O", "2a", 0, 0.7751, 0.4093], ["O", "4b", 0.133, 0.7302, 0.8603], ["O", "4b", 0.1394, 0.3553, 0.4522], ["O", "4b", 0.2231, 0.8663, 0.3579]], "relaxed_in": "r²SCAN", "starting_structure": "a measured one from the Crystallography Open Database"}, "values": {"static_permittivity": 9.18, "electronic_permittivity": 2.9, "ionic_permittivity": 6.27, "refractive_index": 1.7, "principal_refractive_indices": [1.697, 1.704, 1.708], "birefringence": 0.011, "reflectance_below_the_gap": 0.068, "electronic_polarisability_Å3_per_formula_unit": 12.4, "static_permittivity_tensor": [[9.55, 0, 0], [0, 9.25, 0], [0, 0, 8.73]], "electronic_permittivity_tensor": [[2.88, 0, 0], [0, 2.92, 0], [0, 0, 2.9]], "born_charges_e": [{"site": "Ba", "mean": 2.73, "tensor": [[2.65, 0, 0], [0, 2.81, 0.07], [0, 0.06, 2.72]]}, {"site": "Be", "mean": 1.91, "tensor": [[1.93, 0.01, -0.09], [-0.11, 1.88, -0.04], [0.11, 0.06, 1.91]]}, {"site": "Si", "mean": 3.11, "tensor": [[3.18, 0.04, 0.08], [0.05, 3.07, 0.06], [-0.03, 0.05, 3.07]]}, {"site": "O1", "mean": -1.83, "tensor": [[-2.62, 0, 0], [0, -1.45, 0.2], [0, 0.17, -1.44]]}, {"site": "O2", "mean": -1.81, "tensor": [[-1.72, -0.09, -0.22], [-0.07, -1.59, -0.23], [-0.24, -0.27, -2.11]]}, {"site": "O3", "mean": -1.83, "tensor": [[-1.75, 0.27, -0.14], [0.3, -2.19, -0.18], [-0.09, -0.14, -1.56]]}, {"site": "O4", "mean": -1.82, "tensor": [[-1.65, -0.42, 0.3], [-0.34, -1.85, -0.02], [0.29, 0.04, -1.95]]}], "infrared_active_frequencies_cm-1": [73, 80, 95, 104, 109, 119, 192, 205, 206, 208, 211, 240, 271, 303, 330, 348, 372, 390, 391, 429, 432, 437, 457, 464, 470, 495, 515, 546, 575, 604, 612, 619, 688, 693, 710, 721, 723, 745, 766, 766, 806, 812, 900, 935, 953, 960, 963, 980, 986, 999, 1002, 1055], "permittivity_that_each_adds": [0.04, 0.02, 1.42, 1.36, 1.16, 0.04, 0.02, 0.07, 0.0, 0.02, 0.0, 0.0, 0.03, 0.0, 0.0, 0.0, 0.0, 0.0, 0.01, 0.0, 0.14, 0.1, 0.13, 0.08, 0.05, 0.02, 0.03, 0.04, 0.0, 0.0, 0.12, 0.23, 0.12, 0.03, 0.01, 0.07, 0.19, 0.0, 0.01, 0.08, 0.0, 0.0, 0.29, 0.08, 0.0, 0.03, 0.05, 0.06, 0.0, 0.0, 0.1, 0.0], "other_optical_frequencies_cm-1": [99, 124, 177, 227, 305, 344, 383, 446, 518, 577, 618, 736, 797, 920, 934, 976, 1013], "highest_polar_longitudinal_frequency_cm-1": 1097}, "measured": ["Measured on BaBe2Si2O7 (barylite, orthorhombic): refractive index 1.7 (at 589 nm, single value).", "Measured on BaBe2Si2O7 (barylite): size of the birefringence 0.013 (single crystal)."], "ground_state": {"method": "r²SCAN", "program": "dft", "energy_above_hull_meV_per_atom": 0, "magnetic_order": "none"}, "notes_on_the_results": {"notes": ["Of the 6.27 that the ions add to the mean permittivity, 1.42 comes from the vibration at 95 cm⁻¹ (kinetic energy 54% Ba, 29% O and 15% Si), 1.36 from that at 104 cm⁻¹ (57% Ba, 28% O and 11% Si) and 1.16 from that at 109 cm⁻¹ (56% Ba, 30% O and 10% Si). The polar vibrations' mean frequency, weighted by what each adds and taken over inverse squares, is 126 cm⁻¹.", "The lowest optical vibration's kinetic energy is 97% Ba, and the highest one's 49% O, 38% Be and 13% Si."]}, "run_times": {"this_property": ["r²SCAN DFPT Γ-point phonons, permittivity and Born charges with their ground state (24 atoms, 32 k-points, further k-points of its own for the field's response): 42 s on 16 vCPUs (AMD EPYC)."]}}